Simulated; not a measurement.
{"material": "PdPb₂", "family": "compounds of solder joints and wire bonds", "design": {"compound": "PdPb2", "pad": "Pd", "solder": "Pb"}, "formula": "PdPb2", "started_from": "a measured structure of the plain compound (Havinga et al., Journal of the Less-Common Metals 27, 169, 1972; Crystallography Open Database 1524520)", "space_group_of_that_start": "I4/mcm", "method": "r²SCAN, at 0 K, with the cell and atoms relaxed and without spin–orbit coupling", "check_against_measurements": {"summary": "For plain compounds the change of volume passed its check against diffraction, where differences between two missed by 1.6 percentage points (root mean square, 106 crystals), or 2.1 for those of Fe and Co (19). Differences in the heat missed calorimetry's by 11 kJ for each mole of atoms on 44 crystals, and by 9 on 8 of Fe and Co. Young's modulus was compared with measurements on 15, one of them calculated in another structure, while Fe₃Al, tried later, gave no value. The energy above rivals is unchecked.", "properties": {"change of volume": {"bar": "met", "least_change_taken_as_resolved": "2.2 percentage points"}, "heat of reaction": {"bar": "missed, with an error in a change of 11 kJ for each mole of atoms, against a bar of 8 and 27 for predicting no change", "least_change_taken_as_resolved": "11.1 kJ/mol of atoms"}, "Young's modulus": {"bar": "missed, with an error in a ratio of a factor of 1.33, against a bar of 1.22 and 1.58 for predicting no change", "least_change_taken_as_resolved": "34%"}}}, "warnings": "The compound is in the lowest of the ordered structures that were tried, which isn't always the one that is known, and it may form only when hot or under pressure. Most measured compounds of Cu, Ni, Fe and Co give out more heat than is calculated, so a positive heat needn't mean that one doesn't form. The rivals are the elements and a list of binary compounds, calculated in the same way, with no solid solutions or ternary compounds. Phonons aren't tested.", "volume_change_on_forming_from_the_solid_elements_percent": -8.22, "heat_of_formation_kJ_per_mole_of_atoms": -21.44, "energy_above_its_rivals_kJ_per_mole_of_atoms": -5.93, "rivals_lowest_mixture_by_shares_of_the_atoms": {"Pb": 0.467, "Pd5Pb3": 0.533}, "largest_move_of_an_atom_on_relaxing_angstrom": 0.0, "largest_strain_of_the_cells_shape_percent": 0.0, "passes_the_test_of_stability": true, "test_of_stability": "On relaxing, no atom moves by over 0.6 Å and the cell's shape strains by at most 12%. The crystal also lies at most 5 kJ for each mole of atoms above its rivals, or, if the compound without additives already lies above its own rivals, at most 5 kJ more than that.", "volume_cubic_angstrom_per_atom": 23.632, "density_g_per_cm3": 12.199, "structure_before_relaxing": {"cell_angstrom": [[-3.4325, 3.4325, 2.922], [3.4325, -3.4325, 2.922], [3.4325, 3.4325, -2.922]], "symbols": ["Pd", "Pd", "Pb", "Pb", "Pb", "Pb"], "fractional_positions": [[0.25, 0.25, 0.0], [0.75, 0.75, 0.0], [0.6636, 0.1636, 0.8272], [0.3364, 0.8364, 0.1728], [0.1636, 0.3364, 0.5], [0.8364, 0.6636, 0.5]]}, "structure_after_relaxing": {"cell_angstrom": [[-3.4669, 3.4669, 2.9492], [3.4669, -3.4669, 2.9492], [3.4669, 3.4669, -2.9492]], "symbols": ["Pd", "Pd", "Pb", "Pb", "Pb", "Pb"], "fractional_positions": [[0.25, 0.25, 0.0], [0.75, 0.75, -0.0], [0.66341, 0.16341, 0.82683], [0.33659, 0.83659, 0.17317], [0.16341, 0.33659, 0.5], [0.83659, 0.66341, 0.5]]}, "hill_moduli_GPa": {"young": 54.2, "bulk": 74.1, "shear": 19.7}, "elastic_constants_in_the_relaxed_structures_axes_GPa": [[111.7, 58.2, 55.5, -0.0, 0.0, -0.0], [58.2, 111.7, 55.5, -0.0, 0.0, -0.0], [55.5, 55.5, 105.5, -0.0, 0.0, -0.0], [-0.0, -0.0, -0.0, 13.5, -0.0, -0.0], [0.0, 0.0, 0.0, -0.0, 13.5, -0.0], [-0.0, -0.0, -0.0, -0.0, -0.0, 22.8]], "elasticity": "Voigt order xx, yy, zz, yz, xz, xy, with engineering shears, from stresses under strains of about 1% with the atoms relaxed. The moduli are Hill's means for random grains.", "run_times": ["r²SCAN relaxation of the cell (6 atoms): 113 s on 4 vCPUs (AMD EPYC).", "r²SCAN relaxation of the cell (6 atoms): 80 s on 16 vCPUs (AMD EPYC).", "r²SCAN relaxation in a strained cell, 6 runs (6 atoms): 68 to 167 s each on 16 vCPUs (AMD EPYC, Intel Xeon).", "r²SCAN bands in the DFT code (6 atoms): 26 s on 16 vCPUs (AMD EPYC)."]}